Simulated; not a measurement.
{"formula": "TlIn5Cl6", "space_group": "C2/m", "property": "electric field gradients and quadrupole couplings", "method": {"name": "r²SCAN+rVV10", "program": "dft", "known_error": "In our tests on 74 crystals, 83 quadrupole couplings of various elements lay typically 10% from the measured ones, and within 25% four times in five, though small ones can be far off."}, "notes": ["The gradients are for atoms at rest. Vzz is the tensor's principal value of largest size. A coupling is the size of eQVzz/h, for the isotope's tabulated quadrupole moment Q (Stone, IAEA, INDC(NDS)-0833, 2021). A site's number counts its element's sites in the structure's order.", "Spin–orbit coupling is left out, which can move the gradients at and beside Tl and In. In our tests it moved some heavy elements' by next to nothing, and Bi's in Bi₂Se₃ by over half.", "We haven't compared a gradient at Tl with measurement, so the known error doesn't cover it.", "The remaining notes are on the crystal's structure and ground state.", "Without spin–orbit coupling, the gap in r²SCAN+rVV10 of a halide of Tl or Pb is typically about 10% too narrow."], "caution": "Some of these results are doubtful; see the notes after them.", "values": {"sites": {"Tl": {"Vzz_1e21_V_per_m2": 13.9, "asymmetry": 0.48}, "In1": {"Vzz_1e21_V_per_m2": 4.85, "asymmetry": 0.09, "isotope": "115In", "quadrupole_coupling_size_MHz": 90.5, "highest_NQR_line_MHz": 15.1}, "In2": {"Vzz_1e21_V_per_m2": 4.62, "asymmetry": 1.0, "isotope": "115In", "quadrupole_coupling_size_MHz": 86.2, "highest_NQR_line_MHz": 13.1}, "In3": {"Vzz_1e21_V_per_m2": -4.0, "asymmetry": 0.5, "isotope": "115In", "quadrupole_coupling_size_MHz": 74.6, "highest_NQR_line_MHz": 12.2}, "Cl1": {"Vzz_1e21_V_per_m2": 0.98, "asymmetry": 0.56, "Vzz_axis": "along b", "isotope": "35Cl", "quadrupole_coupling_size_MHz": 1.93, "highest_NQR_line_MHz": 1.02}, "Cl2": {"Vzz_1e21_V_per_m2": -2.71, "asymmetry": 0.52, "Vzz_axis": "at 75° to its shortest bond (to In)", "isotope": "35Cl", "quadrupole_coupling_size_MHz": 5.35, "highest_NQR_line_MHz": 2.79}}}, "structure": {"cell": {"a": 7.738, "b": 11.651, "c": 8.161, "beta": 101.4}, "sites": [["Tl", "2a", 0, 0, 0], ["In", "2d", 0, 0.5, 0.5], ["In", "4g", 0, 0.3078, 0], ["In", "4h", 0, 0.1474, 0.5], ["Cl", "4i", 0.3142, 0, 0.8229], ["Cl", "8j", 0.2183, 0.318, 0.713]], "relaxed_in": "r²SCAN+rVV10", "starting_structure": "a calculated one from the Alexandria database"}, "ground_state": {"method": "r²SCAN+rVV10", "program": "dft", "energy_above_hull_meV_per_atom": 81, "magnetic_order": "none"}, "notes_on_the_results": {"notes": ["By Löwdin's projections, Cl1's p orbital along the axis of Vzz holds 1.79 electrons, and the two across it 1.81 each on average; Cl2's p orbital along the axis of Vzz holds 1.83 electrons, and the two across it 1.79 each on average. These counts move charge from anions to cations, so they compare only between sites with like neighbours, and to about 0.03 electron. In our tests an imbalance of under 0.2 electron followed the gradient poorly.", "Where the asymmetry is near 1, Vzz's sign and axis say little.", "The remaining notes are on the crystal's structure and ground state.", "The crystal's relaxation moved far from the starting structure."]}, "run_times": {"this_property": ["r²SCAN+rVV10 single point with electric field gradients (12 atoms, 135 k-points): 11 s on 16 vCPUs (Intel Xeon).", "r²SCAN+rVV10 single point (12 atoms, 135 k-points): 17 s on 16 vCPUs (Intel Xeon).", "Together these used 7.5 vCPU-minutes."]}}